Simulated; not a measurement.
{"formula": "C13H10ClN3OS", "space_group": "P-1", "property": "effective masses", "method": {"name": "r²SCAN+rVV10 without spin–orbit coupling or phonons, as the bare bands' conductivity masses, averaged over each edge's carriers at 300 K", "program": "The DFT code and BoltzTraP2 26.3.1"}, "notes": ["A carrier's mass is the harmonic mean over directions.", "The distance to the next band is the least at one k-point, among the states within 0.1 eV of the edge.", "A density-of-states mass gives the effective density of states at 300 K, and can lie under the conductivity mass where a band isn't parabolic.", "Values are capped at 50 mₑ. A heavier mass is only rough, and the interpolation's noise can make it far too light.", "Coordinates of k are in the reciprocal axes of the conventional cell.", "The remaining notes are on the crystal's structure and ground state.", "In a crystal of molecules, the gap in r²SCAN+rVV10 was typically 35 to 45% narrower than by G₀W₀ in our tests."], "caution": "Some of these results are doubtful; see the notes after them.", "values": {"electron_mass_mₑ": 10, "electron_masses_by_direction_mₑ": {"at 6° from a": 4.8, "at 10° from [01−1]": 20, "at 5° from [111]": 35}, "electron_density_of_states_mass_mₑ": 8.6, "effective_density_of_conduction_states_at_300_K_per_cm3": 6.4e+20, "conduction_bottom_at": "zone-boundary point k = (0.5, −0.5, 0)", "distance_to_the_next_conduction_band_eV": 0.04, "hole_mass_mₑ": 42, "hole_masses_by_direction_mₑ": {"at 9° from a": 19, "at 19° from [01−1]": "over 50", "at 12° from [111]": "over 50"}, "hole_density_of_states_mass_mₑ": 17, "effective_density_of_valence_states_at_300_K_per_cm3": 1.7e+21, "valence_top_at": "Γ", "distance_to_the_next_valence_band_eV": 0.04}, "structure": {"cell": {"a": 8.338, "b": 9.191, "c": 10.166, "alpha": 97.98, "beta": 112.2, "gamma": 113.33}, "sites": [["C", "2i", 0.0036, 0.0705, 0.3585], ["C", "2i", 0.0455, 0.2021, 0.7767], ["C", "2i", 0.0777, 0.7233, 0.2025], ["C", "2i", 0.1338, 0.635, 0.295], ["C", "2i", 0.1396, 0.7415, 0.0935], ["C", "2i", 0.2458, 0.7533, 0.7224], ["C", "2i", 0.2493, 0.5664, 0.2779], ["C", "2i", 0.2535, 0.6722, 0.0745], ["C", "2i", 0.2901, 0.9017, 0.6887], ["C", "2i", 0.3081, 0.5843, 0.1673], ["C", "2i", 0.3549, 0.6738, 0.7171], ["C", "2i", 0.4395, 0.963, 0.6485], ["C", "2i", 0.5037, 0.7451, 0.6778], ["H", "2i", 0.0883, 0.6224, 0.3817], ["H", "2i", 0.1294, 0.7038, 0.7534], ["H", "2i", 0.2198, 0.0192, 0.3519], ["H", "2i", 0.2764, 0.1215, 0.7595], ["H", "2i", 0.2921, 0.4989, 0.3512], ["H", "2i", 0.3003, 0.688, -0.0108], ["H", "2i", 0.3262, 0.5591, 0.7442], ["H", "2i", 0.397, 0.5304, 0.1521], ["H", "2i", 0.4059, 0.3116, 0.3275], ["H", "2i", 0.4753, 0.0774, 0.6198], ["O", "2i", 0.2269, 0.2844, 0.8356], ["N", "2i", 0.0673, 0.9626, 0.3169], ["N", "2i", 0.1941, 0.9945, 0.7018], ["N", "2i", 0.4553, 0.1138, 0.3563], ["S", "2i", 0.1717, 0.2652, 0.4798], ["Cl", "2i", 0.0774, 0.8579, 0.9827]], "relaxed_in": "r²SCAN+rVV10", "starting_structure": "a measured one from the Crystallography Open Database"}, "ground_state": {"method": "r²SCAN+rVV10", "program": "dft", "energy_above_hull_meV_per_atom": 263, "magnetic_order": "none"}, "notes_on_the_results": {"notes": ["Holes, whose edge lies at Γ: 19.2 mₑ at 9° from a, 85 at 19° from [01−1] and 150 at 12° from [111], with a harmonic mean of 42.5. Their density-of-states mass, with all bands and valleys, is 16.9 mₑ. At the edge's own wavevector, the next band lies 0.09 eV lower. Among the states within 0.1 eV of the edge, that vertical distance falls to about 0.04 eV.", "HSE06 puts the conduction bottom at zone-boundary point k = (−0.5, 0.5, 0.5), so the electrons' masses may differ from these.", "HSE06 puts the valence top at zone-boundary point k = (−0.5, 0.5, 0.5), so the holes' masses may differ from these.", "The remaining notes are on the crystal's structure and ground state.", "Its volume ends 7% smaller than in the measured structure from which it began. The calculation leaves out thermal and zero-point expansion."], "on_the_method": {"known_error": "We have no test on crystals of molecules or on bands as narrow as its electrons' and holes', whose masses depend strongly on the functional, and whose real carriers often hop as small polarons."}}, "run_times": {"this_property": ["r²SCAN+rVV10 single point with band energies, 5 runs (58 atoms, 3×3×3 k-mesh): from 13 s (bands at 2 k-points) to 92 s (bands at 297 k-points) on 16 vCPUs (Intel Xeon), summing to 4.3 min.", "BoltzTraP2, band interpolation and Boltzmann transport (58 atoms, 6 bands, 308 irreducible k-points): 2 s on 4 vCPUs (Intel Xeon).", "Together these used 69 vCPU-minutes."]}}